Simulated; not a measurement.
{"formula": "K2SeF6", "space_group": "P-3m1", "property": "band gap", "method": {"name": "HSE06, without phonons or spin–orbit coupling, but for the values that name the coupling", "program": "dft"}, "values": {"band_gap_eV": 5.26, "gap_type": "indirect", "valence_top_at": "H", "conduction_bottom_at": "A", "least_direct_gap_eV": 5.73, "least_direct_gap_at": "A", "band_gap_with_spin_orbit_eV": 5.22}, "structure": {"cell": {"a": 5.793, "c": 4.619}, "sites": [["K", "2d", "1/3", "2/3", 0.2899], ["Se", "1a", 0, 0, 0], ["F", "6i", 0.1628, 0.8372, 0.7709]], "relaxed_in": "r²SCAN", "starting_structure": "a calculated one, made by putting other elements into a structure from the Materials Project or the Crystallography Open Database and relaxing it with the learned potential PET-OMat"}, "ground_state": {"method": "r²SCAN", "program": "dft", "energy_above_hull_meV_per_atom": 13, "band_gap_eV": 4.28, "magnetic_order": "none"}, "notes_on_the_results": {"notes": ["The gap with spin–orbit coupling is HSE06's, less the 0.04 eV that the coupling takes from the gap in r²SCAN on this structure."], "on_the_method": {"known_error": "In our tests on ten ionic halides to which it gave 4 to 6 eV, HSE06 was 1.1 to 2.6 eV narrower than the measured band gap."}}, "run_times": {"this_property": ["HSE06 single point (9 atoms, 48 k-points): 8 s on 16 vCPUs (Intel Xeon).", "r²SCAN+SOC single point with band energies (9 atoms, 80 k-points, with a search for the band edges over many further k-points): 5 s on 16 vCPUs (Intel Xeon).", "Together these used 3.5 vCPU-minutes.", "Of these, the runs added for a study of the band edges with spin–orbit coupling (methods run: r²SCAN+SOC) used 80 vCPU-seconds.", "A calculation may also rest on runs that weren't added for it."]}}